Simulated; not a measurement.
{"material": "monolayer SnO on Hf(10-10)", "family": "contacts to monolayer semiconductors", "design": {"channel": "SnO", "contact": "Hf", "face": "(10-10)"}, "system": "monolayer SnO on Hf(10-10)", "channel": "SnO", "contact": "Hf", "contact_structure": "hcp", "contact_face": "(10-10)", "method": "One unstrained sheet on a slab of the contact, relaxed in r²SCAN+rVV10 by our DFT code, with 0.1 eV of Gaussian smearing, from a structure that the learned potential PET-MAD had chosen and relaxed. The free sheet's HSE06 band edges, with spin–orbit shifts from r²SCAN in VASP, are placed by the electrostatic potential at the sheet's innermost atoms. The values are the cells' weighted mean.", "check_against_measurements": {"summary": "Against published spectra of 18 monolayers on clean conductors (such as those of Bruix et al.), hole barriers were 0.20 eV off (root mean square, and 0.64 at worst), and the change from one channel to another 0.13 eV off, while three monolayer transistors' electron barriers (Xing et al. and Liu et al.) were 0.16 to 0.63 eV under the calculated ones. The change from one contact to another is much less sure: in those spectra it was 0.23 eV off, no better than predicting no change (0.20), and in devices, mostly of thicker flakes that were calculated as one sheet, it was 0.34 eV off against 0.42, a gain that rests on one laboratory's series, with only 5 of 14 large calculated changes measured at half their size or more. One more measured contact gave no result, as its relaxation didn't settle. A later comparison, with one spectrum each of MoSSe, WSSe, PtTe₂, phosphorene, arsenene and PbI₂ (such as that of Sakano et al.), was worse: their hole barriers were 0.38 eV off (0.73 for phosphorene), and a change of channel 0.41 eV, against 0.73 for predicting none. Beyond those, only the dichalcogenides of Mo and W, PtSe₂, InSe and GaSe were compared. The other properties, the metallic compounds and most of the other contacts weren't.", "properties": {"electron barrier": {"bar": "missed, with an error of 0.23 eV in a change of contact in spectra, against 0.20 for predicting no change, though it met the bar in devices and, over all the spectra, for a change of channel", "least_change_taken_as_resolved": "0.45 eV"}, "hole barrier": {"bar": "missed, with an error of 0.23 eV in a change of contact in spectra, against 0.20 for predicting no change, though it met the bar in devices and, over all the spectra, for a change of channel", "least_change_taken_as_resolved": "0.45 eV"}}, "failed": {"a barrier's change between two contacts, against spectra": "an error in a change of 0.23 eV, against a bar of 0.40 and 0.20 for predicting no change, though it beat that against devices"}}, "limits": "This is an ideal, clean and static contact to an undoped sheet, unlike a metal that is evaporated straight onto one. The free sheet's edges are moved rigidly, which leaves out the contact's screening of the gap and the mixing of their states. Barriers read from transistors can be far lower. Only pure Fe, Co and Ni have spin, and no charge density wave is looked for, though a contact's free top layer can relax into one. The sheet can shift one thin slab's work function by up to about 0.3 eV.", "caution": "Some of these results are doubtful; see the notes after them.", "definitions": "The electron barrier is the sheet's conduction edge less the Fermi level, and the hole barrier the Fermi level less its valence edge. The spacing is between the two facing planes of atoms. The work of separation parts the two without letting either relax.", "free_sheet": {"structure": "litharge type", "lattice_A": [3.755, 3.755], "ionisation_energy_eV": 6.131, "electron_affinity_eV": 2.143}, "values": {"electron_barrier_eV": 1.911, "hole_barrier_eV": 2.077, "work_function_of_slab_underside_eV": 3.985, "vacuum_level_change_on_adding_sheet_eV": -0.145, "rigid_work_of_separation_J_per_m2": 3.552, "spacing_between_outer_planes_A": 2.039}, "cells": [{"contact_thickness": "8 planes", "contact_strains": [0.0373, -0.03], "area_A2": 112.79, "weight": 0.5, "values": {"electron_barrier_eV": 1.952, "hole_barrier_eV": 2.036, "work_function_of_slab_underside_eV": 3.979, "vacuum_level_change_on_adding_sheet_eV": -0.092, "rigid_work_of_separation_J_per_m2": 3.578, "spacing_between_outer_planes_A": 2.045}, "largest_force_eV_per_A": 0.028, "structure_from_learned_potential": {"cell_A": [[3.755, 7.51, 0.0], [-11.265, 7.51, 0.0], [0.0, 0.0, 28.383]], "symbols": ["Sn", "Sn", "O", "O", "Sn", "Sn", "O", "O", "Sn", "Sn", "O", "O", "Sn", "Sn", "O", "O", "Sn", "Sn", "O", "O", "Sn", "Sn", "O", "O", "Sn", "Sn", "O", "O", "Sn", "Sn", "O", "O", "Hf", "Hf", "Hf", "Hf", "Hf", "Hf", "Hf", "Hf", "Hf", "Hf", "Hf", "Hf", "Hf", "Hf", "Hf", "Hf", "Hf", "Hf", "Hf", "Hf", "Hf", "Hf", "Hf", "Hf", "Hf", "Hf", "Hf", "Hf", "Hf", "Hf", "Hf", "Hf", "Hf", "Hf", "Hf", "Hf", "Hf", "Hf", "Hf", "Hf", "Hf", "Hf", "Hf", "Hf", "Hf", "Hf", "Hf", "Hf", "Hf", "Hf", "Hf", "Hf", "Hf", "Hf", "Hf", "Hf"], "positions_A": [[-15.292, 21.747, 20.928], [-13.208, 23.812, 18.919], [-15.628, 24.001, 19.596], [-13.34, 22.06, 20.094], [-15.374, 25.809, 20.542], [-12.155, 27.528, 17.631], [-15.026, 26.966, 18.718], [-13.375, 25.248, 20.453], [-11.006, 17.846, 21.015], [-9.522, 20.288, 18.888], [-11.281, 20.18, 20.128], [-9.676, 18.156, 19.32], [-11.363, 22.003, 21.277], [-9.4, 23.691, 18.914], [-11.299, 23.837, 19.888], [-9.434, 22.1, 20.237], [-11.462, 25.473, 21.383], [-9.341, 27.368, 19.064], [-10.936, 27.267, 20.449], [-9.089, 25.462, 19.999], [-7.365, 13.887, 19.948], [-5.172, 15.907, 17.782], [-7.344, 15.156, 18.269], [-5.088, 13.978, 19.075], [-7.674, 17.891, 20.312], [-6.291, 20.999, 17.728], [-8.125, 19.912, 20.382], [-7.004, 18.127, 18.39], [-7.277, 21.73, 21.088], [-6.513, 24.268, 17.793], [-7.307, 23.529, 19.784], [-5.733, 21.177, 19.704], [-0.125, -0.045, 16.334], [-0.105, 3.306, 16.557], [-1.195, 6.514, 16.221], [-5.855, 5.363, 16.119], [-1.61, 9.696, 16.102], [-6.358, 8.587, 16.08], [-7.4, 11.661, 16.783], [1.607, 5.378, 15.077], [1.085, 8.649, 15.136], [-3.152, 4.258, 15.288], [-4.386, 10.882, 15.272], [-3.763, 7.581, 15.134], [-8.593, 6.486, 15.154], [-9.08, 9.569, 15.132], [-7.242, 13.41, 13.402], [-0.268, 1.609, 13.402], [-0.805, 4.828, 13.402], [-1.877, 11.265, 13.402], [-1.341, 8.046, 13.402], [-6.169, 6.973, 13.402], [-6.705, 10.192, 13.402], [-9.387, 11.265, 12.45], [1.341, 6.973, 12.45], [-2.95, 2.682, 12.45], [-4.023, 9.119, 12.45], [-3.487, 5.9, 12.45], [-4.56, 12.337, 12.45], [-8.851, 8.046, 12.45], [-6.973, 11.801, 10.621], [-7.51, 15.02, 10.621], [-0.536, 3.218, 10.621], [-1.609, 9.655, 10.621], [-1.073, 6.437, 10.621], [-5.9, 5.364, 10.621], [-6.437, 8.583, 10.621], [-9.119, 9.655, 9.671], [1.609, 5.364, 9.671], [1.073, 8.583, 9.671], [-3.755, 7.51, 9.671], [-3.218, 4.291, 9.671], [-4.291, 10.728, 9.671], [-8.583, 6.437, 9.671], [-6.705, 10.192, 7.895], [-7.242, 13.41, 7.895], [-0.268, 1.609, 7.895], [-1.341, 8.046, 7.895], [-0.805, 4.828, 7.895], [-1.877, 11.265, 7.895], [-6.169, 6.973, 7.895], [-8.851, 8.046, 7.0], [-9.387, 11.265, 7.0], [1.341, 6.973, 7.0], [-3.487, 5.9, 7.0], [-2.95, 2.682, 7.0], [-4.023, 9.119, 7.0], [-4.56, 12.337, 7.0]]}, "structure_after_dft": {"cell_A": [[3.755, 7.51, 0.0], [-11.265, 7.51, 0.0], [0.0, 0.0, 28.383]], "symbols": ["Sn", "Sn", "O", "O", "Sn", "Sn", "O", "O", "Sn", "Sn", "O", "O", "Sn", "Sn", "O", "O", "Sn", "Sn", "O", "O", "Sn", "Sn", "O", "O", "Sn", "Sn", "O", "O", "Sn", "Sn", "O", "O", "Hf", "Hf", "Hf", "Hf", "Hf", "Hf", "Hf", "Hf", "Hf", "Hf", "Hf", "Hf", "Hf", "Hf", "Hf", "Hf", "Hf", "Hf", "Hf", "Hf", "Hf", "Hf", "Hf", "Hf", "Hf", "Hf", "Hf", "Hf", "Hf", "Hf", "Hf", "Hf", "Hf", "Hf", "Hf", "Hf", "Hf", "Hf", "Hf", "Hf", "Hf", "Hf", "Hf", "Hf", "Hf", "Hf", "Hf", "Hf", "Hf", "Hf", "Hf", "Hf", "Hf", "Hf", "Hf", "Hf"], "positions_A": [[-15.39, 21.961, 20.828], [-13.204, 23.938, 18.847], [-15.663, 24.038, 19.565], [-13.353, 22.186, 20.08], [-15.439, 25.876, 20.467], [-12.158, 27.386, 17.66], [-15.088, 27.077, 18.657], [-13.442, 25.376, 20.38], [-11.103, 18.086, 21.005], [-9.523, 20.482, 18.812], [-11.3, 20.353, 20.074], [-9.716, 18.355, 19.341], [-11.363, 22.173, 21.232], [-9.483, 23.966, 18.859], [-11.351, 24.019, 19.877], [-9.472, 22.277, 20.102], [-11.512, 25.672, 21.345], [-9.404, 27.611, 19.074], [-11.058, 27.455, 20.389], [-9.22, 25.689, 20.08], [-7.414, 13.953, 19.854], [-5.108, 15.912, 17.733], [-7.283, 15.202, 18.207], [-4.983, 14.075, 18.875], [-7.735, 18.098, 20.326], [-6.27, 21.271, 17.6], [-8.103, 20.118, 20.319], [-7.109, 18.228, 18.401], [-7.307, 21.973, 20.983], [-6.547, 24.498, 17.825], [-7.414, 23.8, 19.698], [-5.753, 21.509, 19.556], [-0.046, 0.035, 16.268], [-0.006, 3.319, 16.555], [-1.201, 6.518, 16.091], [-5.849, 5.378, 16.12], [-1.684, 9.652, 16.034], [-6.342, 8.546, 16.02], [-7.463, 11.714, 16.71], [1.611, 5.416, 15.005], [1.091, 8.657, 15.234], [-3.169, 4.241, 15.282], [-4.388, 10.862, 15.238], [-3.767, 7.526, 15.123], [-8.585, 6.462, 15.14], [-9.042, 9.53, 15.12], [-7.242, 13.41, 13.382], [-0.268, 1.609, 13.382], [-0.805, 4.828, 13.382], [-1.877, 11.265, 13.382], [-1.341, 8.046, 13.382], [-6.169, 6.973, 13.382], [-6.705, 10.192, 13.382], [-9.387, 11.265, 12.467], [1.341, 6.973, 12.467], [-2.95, 2.682, 12.467], [-4.023, 9.119, 12.467], [-3.487, 5.9, 12.467], [-4.56, 12.337, 12.467], [-8.851, 8.046, 12.467], [-6.973, 11.801, 10.632], [-7.51, 15.02, 10.632], [-0.536, 3.218, 10.632], [-1.609, 9.655, 10.632], [-1.073, 6.437, 10.632], [-5.9, 5.364, 10.632], [-6.437, 8.583, 10.632], [-9.119, 9.655, 9.722], [1.609, 5.364, 9.722], [1.073, 8.583, 9.722], [-3.755, 7.51, 9.722], [-3.218, 4.291, 9.722], [-4.291, 10.728, 9.722], [-8.583, 6.437, 9.722], [-6.705, 10.192, 7.924], [-7.242, 13.41, 7.924], [-0.268, 1.609, 7.924], [-1.341, 8.046, 7.924], [-0.805, 4.828, 7.924], [-1.877, 11.265, 7.924], [-6.169, 6.973, 7.924], [-8.851, 8.046, 7.068], [-9.387, 11.265, 7.068], [1.341, 6.973, 7.068], [-3.487, 5.9, 7.068], [-2.95, 2.682, 7.068], [-4.023, 9.119, 7.068], [-4.56, 12.337, 7.068]]}}, {"contact_thickness": "10 planes", "contact_strains": [0.0373, -0.03], "area_A2": 112.79, "weight": 0.5, "values": {"electron_barrier_eV": 1.871, "hole_barrier_eV": 2.118, "work_function_of_slab_underside_eV": 3.99, "vacuum_level_change_on_adding_sheet_eV": -0.198, "rigid_work_of_separation_J_per_m2": 3.527, "spacing_between_outer_planes_A": 2.033}, "largest_force_eV_per_A": 0.017, "structure_from_learned_potential": {"cell_A": [[3.755, 7.51, 0.0], [-11.265, 7.51, 0.0], [0.0, 0.0, 31.042]], "symbols": ["Sn", "Sn", "O", "O", "Sn", "Sn", "O", "O", "Sn", "Sn", "O", "O", "Sn", "Sn", "O", "O", "Sn", "Sn", "O", "O", "Sn", "Sn", "O", "O", "Sn", "Sn", "O", "O", "Sn", "Sn", "O", "O", "Hf", "Hf", "Hf", "Hf", "Hf", "Hf", "Hf", "Hf", "Hf", "Hf", "Hf", "Hf", "Hf", "Hf", "Hf", "Hf", "Hf", "Hf", "Hf", "Hf", "Hf", "Hf", "Hf", "Hf", "Hf", "Hf", "Hf", "Hf", "Hf", "Hf", "Hf", "Hf", "Hf", "Hf", "Hf", "Hf", "Hf", "Hf", "Hf", "Hf", "Hf", "Hf", "Hf", "Hf", "Hf", "Hf", "Hf", "Hf", "Hf", "Hf", "Hf", "Hf", "Hf", "Hf", "Hf", "Hf", "Hf", "Hf", "Hf", "Hf", "Hf", "Hf", "Hf", "Hf", "Hf", "Hf", "Hf", "Hf", "Hf", "Hf"], "positions_A": [[-12.563, 16.911, 23.003], [-11.143, 19.795, 20.494], [-12.984, 18.927, 23.139], [-11.897, 17.238, 21.105], [-12.131, 20.752, 23.836], [-11.372, 23.275, 20.485], [-12.144, 22.555, 22.494], [-10.604, 20.124, 22.444], [-8.987, 13.214, 23.48], [-6.8, 15.214, 21.651], [-9.276, 15.342, 22.404], [-6.948, 13.436, 22.824], [-9.004, 17.203, 23.278], [-5.598, 18.639, 20.469], [-8.614, 18.373, 21.438], [-7.015, 16.624, 23.195], [-8.495, 20.315, 22.642], [-6.224, 22.334, 20.479], [-8.54, 21.575, 20.993], [-6.14, 20.471, 21.565], [-4.57, 9.335, 23.741], [-3.077, 11.827, 21.608], [-4.827, 11.716, 22.86], [-3.274, 9.687, 22.019], [-4.921, 13.504, 24.042], [-2.978, 15.207, 21.664], [-4.907, 15.306, 22.648], [-2.985, 13.644, 23.024], [-5.077, 17.007, 24.015], [-2.823, 18.905, 21.721], [-4.776, 18.622, 22.701], [-2.676, 17.021, 22.769], [0.108, 0.011, 18.796], [-0.923, 3.094, 19.472], [-1.227, 6.414, 19.05], [-5.996, 5.42, 18.929], [-1.218, 9.699, 19.259], [-6.486, 8.63, 18.838], [-6.918, 11.802, 18.801], [1.6, 5.352, 17.933], [1.117, 8.458, 17.879], [-3.217, 4.286, 17.809], [-4.224, 10.676, 18.018], [-3.764, 7.584, 17.855], [-8.577, 6.48, 17.848], [-9.207, 9.818, 17.972], [-7.242, 13.41, 16.129], [-0.268, 1.609, 16.129], [-0.805, 4.828, 16.129], [-1.877, 11.265, 16.129], [-1.341, 8.046, 16.129], [-6.169, 6.973, 16.129], [-6.705, 10.192, 16.129], [-9.387, 11.265, 15.187], [1.341, 6.973, 15.187], [-2.95, 2.682, 15.187], [-4.023, 9.119, 15.187], [-3.487, 5.9, 15.187], [-4.56, 12.337, 15.187], [-8.851, 8.046, 15.187], [-6.973, 11.801, 13.339], [-7.51, 15.02, 13.339], [-0.536, 3.218, 13.339], [-1.609, 9.655, 13.339], [-1.073, 6.437, 13.339], [-5.9, 5.364, 13.339], [-6.437, 8.583, 13.339], [-9.119, 9.655, 12.438], [1.609, 5.364, 12.438], [1.073, 8.583, 12.438], [-3.755, 7.51, 12.438], [-3.218, 4.291, 12.438], [-4.291, 10.728, 12.438], [-8.583, 6.437, 12.438], [-6.705, 10.192, 10.586], [-7.242, 13.41, 10.586], [-0.268, 1.609, 10.586], [-1.341, 8.046, 10.586], [-0.805, 4.828, 10.586], [-1.877, 11.265, 10.586], [-6.169, 6.973, 10.586], [-8.851, 8.046, 9.668], [-9.387, 11.265, 9.668], [1.341, 6.973, 9.668], [-3.487, 5.9, 9.668], [-2.95, 2.682, 9.668], [-4.023, 9.119, 9.668], [-4.56, 12.337, 9.668], [-6.437, 8.583, 7.879], [-6.973, 11.801, 7.879], [-7.51, 15.02, 7.879], [-1.073, 6.437, 7.879], [-0.536, 3.218, 7.879], [-1.609, 9.655, 7.879], [-5.9, 5.364, 7.879], [-8.583, 6.437, 7.0], [-9.119, 9.655, 7.0], [1.609, 5.364, 7.0], [-3.218, 4.291, 7.0], [1.073, 8.583, 7.0], [-3.755, 7.51, 7.0], [-4.291, 10.728, 7.0]]}, "structure_after_dft": {"cell_A": [[3.755, 7.51, 0.0], [-11.265, 7.51, 0.0], [0.0, 0.0, 31.042]], "symbols": ["Sn", "Sn", "O", "O", "Sn", "Sn", "O", "O", "Sn", "Sn", "O", "O", "Sn", "Sn", "O", "O", "Sn", "Sn", "O", "O", "Sn", "Sn", "O", "O", "Sn", "Sn", "O", "O", "Sn", "Sn", "O", "O", "Hf", "Hf", "Hf", "Hf", "Hf", "Hf", "Hf", "Hf", "Hf", "Hf", "Hf", "Hf", "Hf", "Hf", "Hf", "Hf", "Hf", "Hf", "Hf", "Hf", "Hf", "Hf", "Hf", "Hf", "Hf", "Hf", "Hf", "Hf", "Hf", "Hf", "Hf", "Hf", "Hf", "Hf", "Hf", "Hf", "Hf", "Hf", "Hf", "Hf", "Hf", "Hf", "Hf", "Hf", "Hf", "Hf", "Hf", "Hf", "Hf", "Hf", "Hf", "Hf", "Hf", "Hf", "Hf", "Hf", "Hf", "Hf", "Hf", "Hf", "Hf", "Hf", "Hf", "Hf", "Hf", "Hf", "Hf", "Hf", "Hf", "Hf"], "positions_A": [[-12.552, 17.019, 23.079], [-11.101, 20.217, 20.332], [-12.921, 19.043, 23.105], [-11.953, 17.184, 21.146], [-12.126, 20.903, 23.763], [-11.351, 23.446, 20.568], [-12.212, 22.759, 22.48], [-10.609, 20.413, 22.305], [-9.015, 13.37, 23.383], [-6.668, 15.24, 21.456], [-9.515, 15.44, 22.421], [-6.929, 13.476, 22.738], [-8.998, 17.264, 23.206], [-5.676, 18.774, 20.471], [-8.636, 18.476, 21.391], [-7.061, 16.61, 23.028], [-8.53, 20.391, 22.577], [-6.19, 22.512, 20.454], [-8.458, 21.616, 20.931], [-6.055, 20.61, 21.447], [-4.627, 9.534, 23.76], [-3.014, 11.916, 21.554], [-4.804, 11.804, 22.77], [-3.26, 9.791, 22.082], [-4.904, 13.574, 23.959], [-2.981, 15.392, 21.628], [-4.893, 15.39, 22.601], [-2.977, 13.719, 22.902], [-5.173, 17.123, 23.92], [-2.848, 19.0, 21.687], [-4.896, 18.666, 22.546], [-2.749, 17.185, 22.845], [0.078, -0.037, 18.726], [-1.024, 3.12, 19.439], [-1.128, 6.478, 19.005], [-6.035, 5.441, 18.828], [-1.071, 9.778, 19.294], [-6.523, 8.624, 18.808], [-6.915, 11.804, 18.799], [1.607, 5.394, 17.878], [1.135, 8.459, 17.837], [-3.219, 4.362, 17.739], [-4.237, 10.674, 18.006], [-3.748, 7.591, 17.977], [-8.595, 6.478, 17.875], [-9.244, 9.811, 18.03], [-7.242, 13.41, 16.126], [-0.268, 1.609, 16.126], [-0.805, 4.828, 16.126], [-1.877, 11.265, 16.126], [-1.341, 8.046, 16.126], [-6.169, 6.973, 16.126], [-6.705, 10.192, 16.126], [-9.387, 11.265, 15.214], [1.341, 6.973, 15.214], [-2.95, 2.682, 15.214], [-4.023, 9.119, 15.214], [-3.487, 5.9, 15.214], [-4.56, 12.337, 15.214], [-8.851, 8.046, 15.214], [-6.973, 11.801, 13.372], [-7.51, 15.02, 13.372], [-0.536, 3.218, 13.372], [-1.609, 9.655, 13.372], [-1.073, 6.437, 13.372], [-5.9, 5.364, 13.372], [-6.437, 8.583, 13.372], [-9.119, 9.655, 12.47], [1.609, 5.364, 12.47], [1.073, 8.583, 12.47], [-3.755, 7.51, 12.47], [-3.218, 4.291, 12.47], [-4.291, 10.728, 12.47], [-8.583, 6.437, 12.47], [-6.705, 10.192, 10.618], [-7.242, 13.41, 10.618], [-0.268, 1.609, 10.618], [-1.341, 8.046, 10.618], [-0.805, 4.828, 10.618], [-1.877, 11.265, 10.618], [-6.169, 6.973, 10.618], [-8.851, 8.046, 9.719], [-9.387, 11.265, 9.719], [1.341, 6.973, 9.719], [-3.487, 5.9, 9.719], [-2.95, 2.682, 9.719], [-4.023, 9.119, 9.719], [-4.56, 12.337, 9.719], [-6.437, 8.583, 7.919], [-6.973, 11.801, 7.919], [-7.51, 15.02, 7.919], [-1.073, 6.437, 7.919], [-0.536, 3.218, 7.919], [-1.609, 9.655, 7.919], [-5.9, 5.364, 7.919], [-8.583, 6.437, 7.07], [-9.119, 9.655, 7.07], [1.609, 5.364, 7.07], [-3.218, 4.291, 7.07], [1.073, 8.583, 7.07], [-3.755, 7.51, 7.07], [-4.291, 10.728, 7.07]]}}], "notes_on_the_results": {"notes": ["in the first cell, the contact's top atoms have rearranged, by up to 0.67 Å over the learned potential's relaxation and DFT's, while the slab's underside was held flat, so the barriers and the step in the vacuum level include any change that this makes in the contact", "in the first cell, the atoms of the sheet's lowest plane lie from 1.34 to 2.82 Å over the contact's top plane, and the barriers are means over places that differ by up to 0.62 eV", "in the second cell, the contact's top atoms have rearranged, by up to 0.67 Å over the learned potential's relaxation and DFT's, while the slab's underside was held flat, so the barriers and the step in the vacuum level include any change that this makes in the contact", "in the second cell, the atoms of the sheet's lowest plane lie from 1.35 to 2.70 Å over the contact's top plane, and the barriers are means over places that differ by up to 0.66 eV", "a bond in the sheet has changed by over 10%, so the barriers only say where the free sheet's edges would lie"]}, "run_times": ["starting structure from the learned potential PET-MAD, 2 runs (88 to 102 atoms): 117 to 129 s each on 16 vCPUs (AMD EPYC).", "r²SCAN+rVV10 relaxation in our DFT code (88 atoms): 4,038 s on 16 vCPUs (AMD EPYC).", "r²SCAN+rVV10 single point in our DFT code, 2 runs (88 to 102 atoms): 339 to 499 s each on 60 vCPUs (Intel Xeon).", "r²SCAN+rVV10 single points on the whole and its two parts in our DFT code (88 atoms): 720 s on 16 vCPUs (Intel Xeon).", "r²SCAN+rVV10 relaxation in our DFT code (102 atoms): 1,423 s on 60 vCPUs (AMD EPYC).", "r²SCAN+rVV10 single points on the whole and its two parts in our DFT code (102 atoms): 307 s on 60 vCPUs (AMD EPYC)."]}